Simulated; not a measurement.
{"series": "The resistance of grain boundaries in W (bcc): symmetric tilt about [1-10]", "what_changes": "the tilt angle, which is 0° on (001). A member keeps its usual name, which may be another description of the same boundary.", "about": "These values are gathered from the members' own records, and the series may have further members that aren't given here. A pair of members is compared in the methods that have both. The methods disagree on it if two put it in opposite orders, each by more than any stated margin, and it's otherwise too close to tell if one is within that margin. Signs are counted likewise. A percentage is null where the mean size is within the margin. Agreement between methods doesn't show that they're right.", "quantities": [{"quantity": "the specific resistance at 300 K, in fΩ m²", "methods_and_checks": ["Landauer transmission from plane-wave DFT, in r²SCAN, PBEsol, LAK (the meta-GGA of Lebeda, Aschebrock and Kümmel) and PBEsol+SOC (with spin–orbit coupling), across one flat, ordered boundary that r²SCAN relaxed from potentials' proposals. The resistance leaves out the perfect crystals' ballistic one. This method missed its lab check. As a share of what measured polycrystals show for each boundary crossed, which is itself uncertain by up to twofold, the median resistance of clean coincidence boundaries was about 90% in Al, 20% in Cu and 20% in Ni. Against less certain measurements it was about 50% in Au and 80% in Mo. Aluminium's coherent twin resisted 9 times as much as in its one measurement, in each of two programs. Earlier studies by this method missed too, as real boundaries in bulk metals resisted more than the calculated ones."], "members": [{"member": "Σ73 (1 1 12)[1-10] symmetric tilt boundary, at 13.4°", "r²SCAN": 0.796, "PBEsol": 0.722, "LAK": 0.942, "PBEsol+SOC": 0.896}, {"member": "Σ51 (1 1 10)[1-10] symmetric tilt boundary, at 16.1°", "r²SCAN": 0.958, "PBEsol": 0.901, "LAK": 1.06, "PBEsol+SOC": 1.09}, {"member": "Σ33 (118)[1-10] symmetric tilt boundary, at 20.1°", "note": "In the transmission's longer slab r²SCAN leaves a force of 0.12 eV/Å on a relaxed atom.", "r²SCAN": 1.0, "PBEsol": 0.942, "LAK": 1.11, "PBEsol+SOC": 1.19}, {"member": "Σ51 (117)[1-10] symmetric tilt boundary, at 22.8°", "note": "In the transmission's longer slab r²SCAN leaves a force of 0.11 eV/Å on a relaxed atom.", "r²SCAN": 1.09, "PBEsol": 1.01, "LAK": 1.26, "PBEsol+SOC": 1.24}, {"member": "Σ19 (116)[1-10] symmetric tilt boundary, at 26.5°", "note": "In the transmission's longer slab r²SCAN leaves a force of 0.12 eV/Å on a relaxed atom.", "r²SCAN": 1.31, "PBEsol": 1.19, "LAK": 1.57, "PBEsol+SOC": 1.42}, {"member": "Σ27 (115)[1-10] symmetric tilt boundary, at 31.6°", "r²SCAN": 1.24, "PBEsol": 1.16, "LAK": 1.41, "PBEsol+SOC": 1.43}, {"member": "Σ9 (114)[1-10] symmetric tilt boundary, at 38.9°", "note": "In the transmission's longer slab r²SCAN leaves a force of 0.10 eV/Å on a relaxed atom.", "r²SCAN": 1.32, "PBEsol": 1.22, "LAK": 1.54, "PBEsol+SOC": 1.6}, {"member": "Σ57 (227)[1-10] symmetric tilt boundary, at 44.0°", "note": "In the transmission's longer slab r²SCAN leaves a force of 0.10 eV/Å on a relaxed atom.", "r²SCAN": 1.46, "PBEsol": 1.35, "LAK": 1.64, "PBEsol+SOC": 1.65}, {"member": "Σ59 (3 3 10)[1-10] symmetric tilt boundary, at 46.0°", "r²SCAN": 1.49, "PBEsol": 1.39, "LAK": 1.64, "PBEsol+SOC": 1.68}, {"member": "Σ11 (113)[1-10] symmetric tilt boundary, at 50.5°", "note": "In LAK: the program didn't reach its target for the k-points.", "r²SCAN": 1.34, "PBEsol": 1.24, "LAK": 1.48, "PBEsol+SOC": 1.53}, {"member": "Σ41 (338)[1-10] symmetric tilt boundary, at 55.9°", "note": "In the transmission's longer slab r²SCAN leaves a force of 0.11 eV/Å on a relaxed atom.", "r²SCAN": 1.2, "PBEsol": 1.12, "LAK": 1.37, "PBEsol+SOC": 1.41}, {"member": "Σ97 (5 5 12)[1-10] symmetric tilt boundary, at 61.0°", "r²SCAN": 1.18, "PBEsol": 1.07, "LAK": 1.41, "PBEsol+SOC": 1.38}, {"member": "Σ3 (112)[1-10] symmetric tilt boundary, at 70.5°", "note": "In the transmission's longer slab r²SCAN leaves a force of 0.10 eV/Å on a relaxed atom.", "r²SCAN": 0.989, "PBEsol": 0.96, "LAK": 1.1, "PBEsol+SOC": 1.19}, {"member": "Σ43 (335)[1-10] symmetric tilt boundary, at 80.6°", "note": "In the transmission's longer slab r²SCAN leaves a force of 0.16 eV/Å on a relaxed atom.", "r²SCAN": 1.09, "PBEsol": 1.01, "LAK": 1.3, "PBEsol+SOC": 1.24}, {"member": "Σ57 (558)[1-10] symmetric tilt boundary, at 83.0°", "note": "In the transmission's longer slab r²SCAN leaves a force of 0.14 eV/Å on a relaxed atom.", "r²SCAN": 1.2, "PBEsol": 1.09, "LAK": 1.45, "PBEsol+SOC": 1.3}, {"member": "Σ17 (223)[1-10] symmetric tilt boundary, at 86.6°", "note": "In the transmission's longer slab r²SCAN leaves a force of 0.15 eV/Å on a relaxed atom.", "r²SCAN": 1.29, "PBEsol": 1.16, "LAK": 1.54, "PBEsol+SOC": 1.38}, {"member": "Σ99 (7 7 10)[1-10] symmetric tilt boundary, at 89.4°", "note": "In the transmission's longer slab r²SCAN leaves a force of 0.14 eV/Å on a relaxed atom.", "r²SCAN": 1.24, "PBEsol": 1.14, "LAK": 1.48, "PBEsol+SOC": 1.37}, {"member": "Σ17 (334)[1-10] symmetric tilt boundary, at 93.4°", "note": "In the transmission's longer slab r²SCAN leaves a force of 0.12 eV/Å on a relaxed atom.", "r²SCAN": 1.33, "PBEsol": 1.16, "LAK": 1.7, "PBEsol+SOC": 1.37}, {"member": "Σ57 (445)[1-10] symmetric tilt boundary, at 97.0°", "note": "In the transmission's longer slab r²SCAN leaves a force of 0.15 eV/Å on a relaxed atom.", "r²SCAN": 1.4, "PBEsol": 1.23, "LAK": 1.83, "PBEsol+SOC": 1.43}, {"member": "Σ43 (556)[1-10] symmetric tilt boundary, at 99.4°", "note": "In the transmission's longer slab r²SCAN leaves a force of 0.17 eV/Å on a relaxed atom.", "r²SCAN": 1.23, "PBEsol": 1.11, "LAK": 1.57, "PBEsol+SOC": 1.33}, {"member": "Σ81 (778)[1-10] symmetric tilt boundary, at 102.1°", "note": "In the transmission's longer slab r²SCAN leaves a force of 0.15 eV/Å on a relaxed atom.", "r²SCAN": 1.25, "PBEsol": 1.13, "LAK": 1.56, "PBEsol+SOC": 1.32}, {"member": "Σ3 (111)[1-10] symmetric tilt boundary, at 109.5°", "r²SCAN": 1.47, "PBEsol": 1.41, "LAK": 1.68, "PBEsol+SOC": 1.44}, {"member": "Σ67 (776)[1-10] symmetric tilt boundary, at 117.6°", "note": "In the transmission's longer slab r²SCAN leaves a force of 0.13 eV/Å on a relaxed atom.", "r²SCAN": 1.46, "PBEsol": 1.32, "LAK": 1.73, "PBEsol+SOC": 1.53}, {"member": "Σ33 (554)[1-10] symmetric tilt boundary, at 121.0°", "note": "In the transmission's longer slab r²SCAN leaves a force of 0.11 eV/Å on a relaxed atom.", "r²SCAN": 1.6, "PBEsol": 1.44, "LAK": 1.98, "PBEsol+SOC": 1.62}, {"member": "Σ41 (443)[1-10] symmetric tilt boundary, at 124.1°", "note": "In the transmission's longer slab r²SCAN leaves a force of 0.12 eV/Å on a relaxed atom.", "r²SCAN": 1.73, "PBEsol": 1.52, "LAK": 2.25, "PBEsol+SOC": 1.78}, {"member": "Σ11 (332)[1-10] symmetric tilt boundary, at 129.5°", "note": "In the transmission's longer slab r²SCAN leaves a force of 0.16 eV/Å on a relaxed atom.", "r²SCAN": 1.74, "PBEsol": 1.53, "LAK": 2.24, "PBEsol+SOC": 1.96}, {"member": "Σ59 (553)[1-10] symmetric tilt boundary, at 134.0°", "note": "In the transmission's longer slab r²SCAN leaves a force of 0.14 eV/Å on a relaxed atom.", "r²SCAN": 1.65, "PBEsol": 1.5, "LAK": 1.97, "PBEsol+SOC": 1.72}, {"member": "Σ57 (774)[1-10] symmetric tilt boundary, at 136.0°", "note": "In the transmission's longer slab r²SCAN leaves a force of 0.13 eV/Å on a relaxed atom.", "r²SCAN": 1.59, "PBEsol": 1.45, "LAK": 1.84, "PBEsol+SOC": 1.62}, {"member": "Σ9 (221)[1-10] symmetric tilt boundary, at 141.1°", "note": "In r²SCAN, PBEsol and PBEsol+SOC: the program didn't reach its target for the k-points. In the transmission's longer slab r²SCAN leaves a force of 0.16 eV/Å on a relaxed atom.", "r²SCAN": 1.84, "PBEsol": 1.69, "LAK": 2.17, "PBEsol+SOC": 1.95}, {"member": "Σ89 (994)[1-10] symmetric tilt boundary, at 145.1°", "note": "In the transmission's longer slab r²SCAN leaves a force of 0.12 eV/Å on a relaxed atom.", "r²SCAN": 1.35, "PBEsol": 1.23, "LAK": 1.6, "PBEsol+SOC": 1.47}, {"member": "Σ27 (552)[1-10] symmetric tilt boundary, at 148.4°", "r²SCAN": 1.77, "PBEsol": 1.57, "LAK": 2.24, "PBEsol+SOC": 1.79}, {"member": "Σ19 (331)[1-10] symmetric tilt boundary, at 153.5°", "note": "In the transmission's longer slab r²SCAN leaves a force of 0.13 eV/Å on a relaxed atom.", "r²SCAN": 1.49, "PBEsol": 1.37, "LAK": 1.8, "PBEsol+SOC": 1.56}, {"member": "Σ51 (772)[1-10] symmetric tilt boundary, at 157.2°", "note": "In the transmission's longer slab r²SCAN leaves a force of 0.13 eV/Å on a relaxed atom.", "r²SCAN": 1.69, "PBEsol": 1.51, "LAK": 2.1, "PBEsol+SOC": 1.82}, {"member": "Σ33 (441)[1-10] symmetric tilt boundary, at 159.9°", "note": "In the transmission's longer slab r²SCAN leaves a force of 0.16 eV/Å on a relaxed atom.", "r²SCAN": 1.5, "PBEsol": 1.37, "LAK": 1.77, "PBEsol+SOC": 1.57}, {"member": "Σ83 (992)[1-10] symmetric tilt boundary, at 162.1°", "note": "In the transmission's longer slab r²SCAN leaves a force of 0.12 eV/Å on a relaxed atom.", "r²SCAN": 1.25, "PBEsol": 1.14, "LAK": 1.5, "PBEsol+SOC": 1.32}, {"member": "Σ51 (551)[1-10] symmetric tilt boundary, at 163.9°", "r²SCAN": 1.22, "PBEsol": 1.09, "LAK": 1.52, "PBEsol+SOC": 1.28}], "agreement": {"margin": 0.02, "all methods": {"on_each_member's_sign": {"agree": 36, "disagree": 0}, "on_each_pair's_order": {"agree": 499, "disagree": 78, "too_close_to_tell": 53}}, "PBEsol against r²SCAN": {"on_each_member's_sign": {"agree": 36, "disagree": 0}, "on_each_pair's_order": {"agree": 568, "disagree": 1, "too_close_to_tell": 61}, "mean_difference": -0.12, "mean_absolute_difference_as_percent_of_the_mean_size": 8.8, "mean_absolute_difference_in_changes_between_members_as_percent_of_their_mean_size": 17.4}, "LAK against r²SCAN": {"on_each_member's_sign": {"agree": 36, "disagree": 0}, "on_each_pair's_order": {"agree": 555, "disagree": 20, "too_close_to_tell": 55}, "mean_difference": 0.267, "mean_absolute_difference_as_percent_of_the_mean_size": 19.7, "mean_absolute_difference_in_changes_between_members_as_percent_of_their_mean_size": 43.5}, "PBEsol+SOC against r²SCAN": {"on_each_member's_sign": {"agree": 36, "disagree": 0}, "on_each_pair's_order": {"agree": 539, "disagree": 31, "too_close_to_tell": 60}, "mean_difference": 0.115, "mean_absolute_difference_as_percent_of_the_mean_size": 8.6, "mean_absolute_difference_in_changes_between_members_as_percent_of_their_mean_size": 28.4}}}]}